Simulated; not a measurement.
{"what": "Modifying a surface, as before an etch: added Br, on bare Pd(111)", "coverage": "9 Br atoms in the cell, which is 11.4 per nm², or 3/4 for each (1×1) cell of the unreconstructed face", "series": "The coverage changes, through 1, 3, 4, 6, 9 and 12 in the cell.", "method": "Plane-wave PAW DFT in our DFT code, with a smooth cutoff centred on 570 eV, a shifted 4×4 mesh, a dipole correction, and Gaussian smearing of 0.2 eV, extrapolated to zero. Slabs and gases were relaxed in r²SCAN+rVV10. RPBE and rev-vdW-DF2 are single points on the r²SCAN+rVV10 structures and lattice, and of those only rev-vdW-DF2 has dispersion. The cell keeps the untreated lattice, so a modified layer can be strained. Energies have no zero-point, thermal or spin–orbit terms, and none is a barrier. Each slab's energy had a search for lower electronic states, spin-polarised ones included. Each gas is the lowest of a few shapes, in each functional's own lowest spin, which needn't be the measured ground state.", "starting_surface": "Pd₆₀, over 78.6 Å². The slab was cut from the bulk crystal, with 5 atomic layers. The lowest 2 are held at the bulk's places.", "search": "Basin hopping with short anneals, on the learned potentials PET-MAD-XS and PET-MAD-S (1.6), which have no spin, tried 12,851 structures, with the added atoms on the surface, in its bonds and beneath it. From the lowest, 400 more were tried on another learned potential. The lowest structures on like materials, at a lower coverage (repeated at other sites) and with other added elements were also tried here, first on a learned potential. The surface's own atoms could move, but none was added or lost. A structure didn't count if a molecule had come off, if two like added atoms had bonded, if one lay among the held atoms, or if it stood over 6 Å above the starting top. DFT calculated 20 of them and relaxed 10, with PET-MAD-S choosing the optimiser's steps. The lowest in this cell needn't be the real surface's form, nor one that it can reach.", "known_errors": "This kind's check against measurements passed for structures, and missed for energies and levels. In r²SCAN+rVV10, 25 bond lengths of adatoms on metals, Si and Ge were off by a mean 1.3% (0.03 Å), and the commonest site was right in all 30 layers, though for I on Ni(100) the lowest structure was a rebuilt one, and not the measured overlayer. It overbound H, O, Cl and I on metals by a mean 12% of the bond to the free atom (0.41 eV in 14 cases, against a mark of 8%), and by 28% in the four with a halogen. On those 14, rev-vdW-DF2 erred by 12% and RPBE by 5%. They take the lowest calculated coverage, which can be below the measured one. In r²SCAN+rVV10, eight changes of a work function, ionisation energy or electron affinity were off by a mean 38% (0.51 eV, against a mark of 25%), and 11 of 12 measured signs were right. The largest error was 87% (2.6 eV), for O on diamond, where the search found a rebuilt layer that the real surface needn't have. Against nine measured enthalpies of reactions among main-group gases, the bare electronic energies were off by a mean 2% (0.16 eV) in r²SCAN+rVV10, 8% in RPBE, 5% in rev-vdW-DF2 and 2% in HSE06. Against four of tungsten's fluorides, which also lack spin–orbit coupling, r²SCAN+rVV10 overbound by a mean 7% (0.9 eV). Removal energies haven't been checked against measurements, and aren't etch rates. They can jump by several eV between coverages, with how well the hole heals. Of about 1,600 whose remaining atoms another calculation also reached, a fifth were over 10% lower with the rest in its lowest known form. RPBE's removal energies can be far below the others'. In one test each on Si, TiN and HfO₂, relaxing the slabs in RPBE at its own volume raised them by 1, 5 and 19% (up to 0.65 eV), which closed under a fifth of that difference. A second search, twice as hard and from another seed, ended over 0.05 eV a cell above or below the first in 3 of 78 plain overlayers, and in 33 of 76 rebuilt layers. Those 33 differed by a median 3% of the mean reaction energy (0.04 eV), and four by over 10%. On the same structures and one k-point, VASP differed from our DFT code by a mean 0.7% in both 173 reaction energies (0.01 eV) and 100 removal energies (0.03 eV). Lower structures can still have been missed. A rebuilt layer's shift of levels depends on the structure that its search ended in, which all the methods share. In 76 such layers a second search moved it by a mean 22% (0.24 eV) in r²SCAN+rVV10, and by up to 2 eV, with a change of sign. It moved 78 plain overlayers' shifts by a mean 4%, and seven of those by 0.05 to 0.5 eV.", "doubts": ["Some of these results are doubtful; see the notes after them."], "lowest_structure_in_r²SCAN+rVV10": "Back bonds broken in the cell: 16. Added atoms that lie beneath a neighbour: 4. Atoms other than H, N, O, S and halogens that lie over 1.2 Å from the starting places that they best match: 2 Pd (up to 4.7 Å; 2 lifted by over 1.5 Å, and at most 3.5).", "reaction_energies_eV (negative is downhill)": [{"reaction": "1/2 Br₂(g) → Br(surface)", "mean_from_the_starting_surface": {"r²SCAN+rVV10": -1.34, "RPBE": -0.63, "rev-vdW-DF2": -1.14}, "methods_on_its_sign": "they agree", "mean_from_6_to_9_in_the_cell": {"r²SCAN+rVV10": -0.84, "RPBE": -0.33, "rev-vdW-DF2": -0.72}}, {"reaction": "Br(g) → Br(surface)", "mean_from_the_starting_surface": {"r²SCAN+rVV10": -2.51, "RPBE": -1.75, "rev-vdW-DF2": -2.38}, "methods_on_its_sign": "they agree"}, {"reaction": "HBr(g) → Br(surface) + 1/2 H₂(g)", "mean_from_the_starting_surface": {"r²SCAN+rVV10": -0.81, "RPBE": -0.16, "rev-vdW-DF2": -0.7}, "methods_on_its_sign": "they agree"}], "taking_off_an_atom": {"about": "The energy to take one atom of the surface into the gas, alone or with ligands from within 5 Å. PET-MAD-S ranked up to 12 unlike atoms that have enough within that reach, mostly with only their own and the nearest others, and DFT relaxed what the easiest of those left behind. That had no further search, so each value is an upper bound on its reaction's energy in this cell. A lone atom was taken from a modified site. Bonds and moves are net changes, since a like atom can drop into the hole. Only these products were tried.", "from_this_surface": [{"leaves_as": "Pd(g)", "its_unpaired_electrons_in_r²SCAN+rVV10": 0, "energy_eV": {"r²SCAN+rVV10": 4.63, "RPBE": 3.08, "rev-vdW-DF2": 4.14}, "methods_on_the_sign": "they agree", "bonds_cut": {"Pd–Pd": 8, "Pd–Br": 1}, "net_bonds_gained_by_the_rest": {"Pd–Br": 2}, "atoms_tried": 9, "largest_move_of_the_rest_Å": 0.93, "doubts": ["Some of these results are doubtful; see the notes after them."], "notes_on_the_results": {"doubts": ["It's magnetic in r²SCAN+rVV10 (20.9 μB over all atoms) but hardly or not at all in RPBE, so that may be r²SCAN's known excess of magnetism.", "In r²SCAN+rVV10 the program warned of: unconfirmed state.", "In RPBE the program warned of: unconfirmed state.", "In rev-vdW-DF2 the program warned of: unconfirmed state."]}}, {"leaves_as": "PdBr₂(g)", "its_unpaired_electrons_in_r²SCAN+rVV10": 2, "energy_eV": {"r²SCAN+rVV10": 2.86, "RPBE": 1.34, "rev-vdW-DF2": 2.6}, "methods_on_the_sign": "they agree", "bonds_cut": {"Pd–Pd": 1, "Pd–Br": 4}, "net_bonds_gained_by_the_rest": {"Pd–Pd": 1, "Pd–Br": 2}, "its_ligands": "It had 2 of its 2 ligands already.", "atoms_tried": 10, "largest_move_of_the_rest_Å": 3.22, "doubts": ["Some of these results are doubtful; see the notes after them."], "notes_on_the_results": {"doubts": ["It's magnetic in r²SCAN+rVV10 (23.2 μB over all atoms) but hardly or not at all in RPBE, so that may be r²SCAN's known excess of magnetism.", "In r²SCAN+rVV10 the program warned of: unconfirmed state.", "In RPBE the program warned of: unconfirmed state.", "In rev-vdW-DF2 the program warned of: unconfirmed state."]}}], "from_the_starting_surface": [{"leaves_as": "Pd(g)", "its_unpaired_electrons_in_r²SCAN+rVV10": 0, "energy_eV": {"r²SCAN+rVV10": 5.48, "RPBE": 3.9, "rev-vdW-DF2": 4.99}, "methods_on_the_sign": "they agree", "bonds_cut": {"Pd–Pd": 9}, "atoms_tried": 1, "largest_move_of_the_rest_Å": 0.06, "doubts": ["Some of these results are doubtful; see the notes after them."], "notes_on_the_results": {"doubts": ["It's magnetic in r²SCAN+rVV10 (23.8 μB over all atoms) but hardly or not at all in RPBE, so that may be r²SCAN's known excess of magnetism.", "In r²SCAN+rVV10 the program warned of: unconfirmed state.", "In RPBE the program warned of: unconfirmed state.", "In rev-vdW-DF2 the program warned of: unconfirmed state."]}}]}, "the_modified_layer": {"about": "All in r²SCAN+rVV10, as means over each group. For the surface's own atoms, two numbers are the values before and after the modification. Bonds are judged by distance. A back bond joins two of the starting surface's atoms, other than H and terminal groups, and counts as broken once it's 25% longer or another atom has gone into it. ICOHP (more negative for a stronger covalent bond, and not a bond energy) and the bond order ICOBI come from our DFT code's own, still provisional projection, and compare only between bonds of the same elements. Bader's charges are left out where their basins are in doubt. Löwdin's depend on the projection, and show only trends.", "added_atoms": [{"atoms": "4 Br, bonded to 2 Pd, with at least one of those over 0.6 Å above it", "height_over_those_Å": 0.71, "Bader_charge_e": -0.27, "Löwdin_charge_e": -0.21, "Br–Pd": {"length_Å": 2.495, "range_Å": [2.43, 2.58], "ICOHP_eV": -1.99, "ICOBI": 0.34}}, {"atoms": "2 Br, bonded to 3 Pd", "height_over_those_Å": 1.54, "Bader_charge_e": -0.25, "Löwdin_charge_e": -0.17, "Br–Pd": {"length_Å": 2.577, "range_Å": [2.5, 2.75], "ICOHP_eV": -1.49, "ICOBI": 0.23}}, {"atoms": "2 Br, bonded to 2 Pd", "height_over_those_Å": 0.98, "Bader_charge_e": -0.26, "Löwdin_charge_e": -0.2, "Br–Pd": {"length_Å": 2.468, "ICOHP_eV": -2.14, "ICOBI": 0.4}}, {"atoms": "1 Br, bonded to 5 Pd", "height_over_those_Å": 0.46, "Bader_charge_e": -0.29, "Löwdin_charge_e": -0.19, "Br–Pd": {"length_Å": 2.771, "range_Å": [2.68, 2.88], "ICOHP_eV": -0.82, "ICOBI": 0.13}}], "lowest_and_highest_added_atom_over_the_starting_top_Å": [0.49, 4.49], "mean_distance_to_the_nearest_like_added_atom_Å": {"Br": 3.41}, "the_surface's_atoms": [{"atoms": "3 Pd, bonded to 1 Br of the added atoms", "rise_Å": -0.03, "Bader_charge_e": [-0.04, 0.11], "change_of_Löwdin_charge_e": 0.14, "size_of_the_Hirshfeld_moment_μB": [0.35, 0.32], "back_bonds_an_atom": {"before": 9.0, "kept": 8.3, "broken": 0.7}, "kept_back_bonds": {"to": "Pd", "length_Å": [2.754, 2.749], "ICOHP_eV": [-0.91, -0.86], "ICOBI": [0.17, 0.154]}}, {"atoms": "6 Pd, bonded to 2 Br of the added atoms", "rise_Å": 0.02, "Bader_charge_e": [-0.04, 0.14], "change_of_Löwdin_charge_e": 0.17, "size_of_the_Hirshfeld_moment_μB": [0.35, 0.35], "back_bonds_an_atom": {"before": 9.0, "kept": 7.7, "broken": 1.3}, "kept_back_bonds": {"to": "Pd", "length_Å": [2.754, 2.766], "ICOHP_eV": [-0.9, -0.84], "ICOBI": [0.169, 0.15]}}, {"atoms": "2 lifted Pd, bonded to 4 Br of the added atoms", "rise_Å": 3.44, "Bader_charge_e": [-0.04, 0.47], "change_of_Löwdin_charge_e": 0.39, "size_of_the_Hirshfeld_moment_μB": [0.35, 0.01], "back_bonds_an_atom": {"before": 9.0, "kept": 1.0, "broken": 8.0}, "kept_back_bonds": {"to": "Pd", "length_Å": [2.751, 3.09], "ICOHP_eV": [-0.96, -0.21], "ICOBI": [0.18, 0.056]}}], "broken_back_bonds_in_the_cell": 16, "the_cell's_net_and_summed_absolute_moments_μB": {"before": [24.22, 24.2], "after": [22.89, 22.8]}}, "levels_eV": {"work_function_before_and_after": {"r²SCAN+rVV10": [5.26, 5.7], "RPBE": [5.03, 5.37], "rev-vdW-DF2": [5.5, 5.66]}, "its_change": {"r²SCAN+rVV10": 0.44, "RPBE": 0.34, "rev-vdW-DF2": 0.16}}, "other_structures": {"others_that_r²SCAN+rVV10_relaxed_to_within_0.01_to_0.2_eV_a_cell": 1, "some_with_other_sites_or_bonds (which needn't be the next lowest)": [{"r²SCAN+rVV10_energy_above_this_one_eV_a_cell": 3.1, "added_atoms": "3 Br bonded to 1 Pd; 3 Br bonded to 3 Pd, in an fcc hollow; 3 Br bonded to 3 Pd, in an hcp hollow. Broken bonds of the surface's own: 0."}]}, "structure": {"about": "Relaxed in r²SCAN+rVV10, in Cartesian Å, and without its 36 deepest atoms.", "cell": [[9.529, 0.0, 0.0], [-4.765, 8.253, 0.0], [0.0, 0.0, 28.0]], "added": ["Br 1.98 1.83 15.47", "Br -3.29 6.82 15.33", "Br -0.33 6.35 13.47", "Br 3.30 7.27 13.43", "Br 4.91 1.50 13.43", "Br -0.91 2.40 13.38", "Br 2.36 4.08 12.88", "Br 6.25 4.89 12.10", "Br 1.69 0.08 11.46"], "others": ["Pd -1.50 8.25 14.43", "Pd 0.22 0.48 14.40", "Pd -0.79 6.87 11.03", "Pd 4.02 1.37 11.03", "Pd 4.02 6.92 11.02", "Pd 8.70 1.40 11.01", "Pd 1.60 8.23 11.00", "Pd -0.86 4.17 10.98", "Pd 4.05 4.17 10.96", "Pd 1.57 5.52 10.94", "Pd 6.35 2.68 10.93", "Pd 1.55 2.70 10.92", "Pd -3.97 6.88 8.78", "Pd -1.58 8.25 8.77", "Pd -1.62 5.51 8.76", "Pd 7.96 0.01 8.75", "Pd 0.80 6.86 8.74", "Pd 5.56 4.15 8.74", "Pd 3.19 2.75 8.73", "Pd 0.80 1.37 8.73", "Pd 3.18 5.52 8.71", "Pd 5.57 1.36 8.71", "Pd 0.78 4.13 8.71", "Pd -1.59 2.76 8.70"]}, "notes_on_the_results": {"doubts": ["It's magnetic in r²SCAN+rVV10 (22.8 μB over all atoms) but hardly or not at all in RPBE, so that may be r²SCAN's known excess of magnetism.", "In r²SCAN+rVV10 the program warned of: unconfirmed state.", "In RPBE the program warned of: unconfirmed state.", "In rev-vdW-DF2 the program warned of: unconfirmed state.", "Of the starting surface: It's magnetic in r²SCAN+rVV10 (24.2 μB over all atoms) but hardly or not at all in RPBE, so that may be r²SCAN's known excess of magnetism."]}, "run_times": ["r²SCAN+rVV10 relaxation of the starting surface in our DFT code, with other functionals' single points (60 atoms): 1,795 s on 16 vCPUs (AMD EPYC).", "r²SCAN+rVV10 relaxations of a gas in our DFT code, with other functionals' single points, 6 runs (1 to 3 atoms): 29 to 2,211 s each on 8 vCPUs (AMD EPYC, Intel Xeon).", "relaxations with the treatment undone, on the learned potential PET-MAD-S (1.6): 20 s on 32 vCPUs (Intel Xeon 6975P-C).", "r²SCAN+rVV10 relaxations of the surfaces that products leave behind, in our DFT code, with other functionals' single points, 2 runs (59 to 66 atoms): 1,076 to 4,417 s each on 32 vCPUs (AMD EPYC, Intel Xeon 6975P-C).", "basin hopping on the learned potentials PET-MAD-XS and PET-MAD-S (1.6), 2 runs (69 atoms): 1,188 to 1,221 s each on 16 vCPUs (Intel Xeon).", "random changes to structures, with no calculation, 2 runs: 8 to 9 s each on 4 vCPUs (AMD EPYC).", "relaxations with a learned potential, and not DFT, 6 runs (69 atoms): 1 to 38 s each on one shared H100.", "r²SCAN+rVV10 relaxations of a coverage's candidates in our DFT code, with other functionals' single points (69 atoms): 7,041 s on 32 vCPUs (AMD EPYC)."]}